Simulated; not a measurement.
{"formula": "Nb6CrGa", "space_group": "Pm-3", "property": "magnetocrystalline anisotropy and orbital moments", "method": {"name": "r²SCAN with spin–orbit coupling, by second variation with a local stand-in for r²SCAN's exchange–correlation kernel in the spins' response", "program": "dft", "known_error": "We haven't tested its orbital moments against measurements."}, "notes": ["Orbital moments are means over a site's atoms, within atomic spheres, in second variation, and positive where parallel to the atom's spin.", "The finest k-mesh has 250 points, with 85 empty bands and a smearing of 0.1 eV.", "The remaining notes are on the crystal's structure and ground state.", "r²SCAN puts the magnetic metals Cr, Fe and Co too low in energy beside many of their compounds, so one that has been made can seem unstable, most of all where that element is among its competing phases.", "r²SCAN can give a metal moments that are too large, or that the real one lacks, and can choose the wrong order."], "structure": {"cell": {"a": 5.158}, "sites": [["Nb", "6f", 0.2448, 0, 0.5], ["Cr", "1a", 0, 0, 0], ["Ga", "1b", 0.5, 0.5, 0.5]], "relaxed_in": "r²SCAN", "starting_structure": "a guess, made by putting other elements into a known structure and scaling its cell"}, "values": {"anisotropy_constant_MJ_per_m3": null, "spin_magnetisation_T": 0.07, "orbital_moments_μB": {"spins along a": {"Nb": -0.008, "Cr": -0.039}}}, "ground_state": {"method": "r²SCAN", "program": "dft", "energy_above_hull_meV_per_atom": 30, "magnetic_order": "ferromagnetic"}, "notes_on_the_results": {"notes": ["Spin–orbit coupling is added to the collinear state by second variation. In r²SCAN the spin moments within atomic spheres are Nb −0.17, Cr 2.54 μB.", "The crystal and its order are cubic, so to second order in the coupling no direction is favoured. The fourth-order constant that is left isn't calculated. In a metal it is usually some hundredths of a MJ/m³, but can be much more where an atom has a large orbital moment."]}, "run_times": {"this_property": ["r²SCAN single point with force-theorem magnetic anisotropy (8 atoms, 250 k-points, spin-polarised): 52 s on 4 vCPUs (AMD EPYC)."]}}